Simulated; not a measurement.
{"formula": "La3RuTl", "space_group": "P6_3/m", "property": "relaxed structure and formation energy", "method": {"name": "r²SCAN", "program": "our DFT code", "known_error": "On alloys and other crystals with few anions or none in our tests, it missed measured formation enthalpies by 0.05 eV per atom and volumes by 1.5% on average. Its competing phases and elements may have used any of our builds. Put on one zero, their energies agreed within 0.13 meV per atom in nine of ten, but about one magnetic run in fifty ended in another state."}, "notes": ["The values with spin–orbit coupling rest on a further run, with no atom moved. All the others leave it out. In our tests on six compounds, our DFT code and VASP differed by 0.01 eV per atom on average in the coupling's effect on the formation energy.", "The hull is built from a list of measured and predicted phases of these elements, in the same method. Most of those were relaxed by a learned potential and then loosely by DFT, which in a few left the potential's cell as it was.", "In our tests the cohesive energies of 22 transition metals missed by 0.4 eV per atom on average, and a compound carries its elements' errors in proportion.", "Without spin–orbit coupling, which lowers free atoms of Tl, Pb, Bi and Po, the cohesive energy is too high.", "The states at the Fermi level are averaged over about 0.1 eV.", "The formation energy is relative to double hcp La, hcp Ru and hcp Tl.", "Our list of phases has no other structure of this formula, so none was compared."], "values": {"formation_energy_eV_per_atom": -0.463, "energy_above_hull_meV_per_atom": 0, "cohesive_energy_eV_per_atom": 4.5, "band_gap_eV": 0.0, "states_at_fermi_level_per_eV_per_atom": 0.37, "unenhanced_sommerfeld_coefficient_mJ_per_K2_per_mol_of_atoms": 0.86, "density_g_per_cm3": 7.9, "volume_Å3_per_atom": 30.36, "magnetic_order": "none", "formation_energy_with_spin_orbit_eV_per_atom": -0.483, "band_gap_with_spin_orbit_eV": 0.0, "states_at_fermi_level_with_spin_orbit_per_eV_per_atom": 0.32, "dimensions_of_bonding": 3, "is_polar": false, "nearest_neighbours_Å": {"La–Ru": 2.81, "La–Tl": 3.53}, "neighbours": {"La": "2 Ru at 2.81 Å (64° apart), 4 Tl (1 at 3.53, 2 at 3.64 and 1 at 4.15 Å) and 8 La (2 at 3.62, 4 at 3.81 and 2 at 4.12 Å)", "Ru": "6 La at 2.81 Å and 2 Ru at 2.98 Å", "Tl": "12 La (3 at 3.53, 6 at 3.64 and 3 at 4.15 Å)"}, "lowest_mixture_of_other_formulas": [{"formula": "La5Ru2Tl", "space_group": "I4/mcm", "share_of_atoms": 0.55, "formation_energy_eV_per_atom": -0.381, "structure_is_from": "Alexandria"}, {"formula": "La5RuTl2", "space_group": "Pbam", "share_of_atoms": 0.3, "formation_energy_eV_per_atom": -0.457, "structure_is_from": "Alexandria"}, {"formula": "La11Ru4Tl9", "space_group": "Cmmm", "share_of_atoms": 0.15, "formation_energy_eV_per_atom": -0.464, "structure_is_from": "Alexandria"}], "energy_above_that_mixture_meV_per_atom": -46}, "structure": {"cell": {"a": 7.675, "c": 5.951}, "sites": [["La", "6h", 0.3552, 0.1375, 0.25], ["Ru", "2b", 0, 0, 0], ["Tl", "2c", "1/3", "2/3", 0.25]], "relaxed_in": "r²SCAN", "before_relaxation": {"source": "a calculated one from the Open Quantum Materials Database", "space_group": "P6_3/m", "cell": {"a": 7.692, "c": 5.957}, "sites": [["La", "6h", 0.3557, 0.1367, 0.25], ["Ru", "2b", 0, 0, 0], ["Tl", "2c", "1/3", "2/3", 0.25]]}}, "notes_on_the_results": {"notes": ["DFT reaches this structure both by itself and after a learned potential has taken the relaxation's first steps. No distortion of lower symmetry was looked for, except any that an order of spins or orbitals brings, so the crystal may be unstable against one.", "No lower state came from starting with parallel spins.", "With spin–orbit coupling it has no gap, as the last band that the electrons could fill and the next overlap by at least 0.09 eV. Without it there is none, as they overlap by at least 0.38 eV. The two overlaps come from different k-points, so a change in them needn't all be the coupling's. With so many states at the Fermi level, that doesn't mean that it is near a gap."]}, "run_times": {"relaxation_and_ground_state": ["The learned potential PET-MAD, first guess at the structure, which DFT may not use (10 atoms): 14 s on 4 vCPUs (Intel Xeon).", "Our DFT code, r²SCAN single point, 6 runs (10 atoms): from 5 s (150 k-points, light settings) to 21 s (441 k-points) on 4 vCPUs, summing to 74 s.", "Our DFT code, r²SCAN relaxation, 2 runs (10 atoms): 22 s (80 k-points, 4 steps) and 23 s (175 k-points, 6 steps) on 4 vCPUs.", "Our DFT code, r²SCAN single point with band energies (10 atoms, 175 k-points, bands at 110 k-points): 32 s on 4 vCPUs (Intel Xeon 6975P-C).", "Our DFT code, r²SCAN single point with density of states (10 atoms, 80 k-points, 640-point k-mesh for the density of states): 19 s on 4 vCPUs (Intel Xeon 6975P-C).", "Our DFT code, r²SCAN+SOC single point with density of states (10 atoms, 80 k-points, 640-point k-mesh for the density of states): 3.0 min on 16 vCPUs (Intel Xeon).", "Our DFT code, r²SCAN+SOC single point with band energies (10 atoms, 80 k-points, bands at 11 k-points): 21 s on 16 vCPUs (Intel Xeon).", "Together these used 65 vCPU-minutes."]}}